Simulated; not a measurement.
{"formula": "HfZrO4", "space_group": "P-1", "property": "a dopant's or impurity's charge states, levels and formation energy", "of": {"defect": "Mg on Hf's site"}, "series": ["Guests on Hf's site in HfZrO4 (P-1)", "Mg on Hf's site in different crystals"], "results": {"r²SCAN": {"method": {"name": "r²SCAN supercell at one k-point, searched from several starting structures in PBEsol, corrected for its size, and set against HSE06's band edges, with the energies of the states that are stable or nearly so from a larger supercell of 144 atoms", "program": "VASP 6.6.1 for the supercells and the alignment of the band edges, and our DFT code for the host's permittivities, gap in HSE06 and competing phases, with our own scripts for the search, the relaxations and the size correction", "known_error": "As it's run here, against 16 measured levels of s and p elements on a site (12 in Si or Ge), this method was 0.09 eV off on average, or 7% of the gap (34% at worst), where guessing mid-gap is 31% off. That passed our mark. It gave no value for 2 more. The tests of the method as it's run here weren't blind: the calculation, and our rules for which values count, were refined after results on those cases had been seen, though nothing was fitted to them. Localised holes have come out as much as 0.8 eV too deep, which for Zn in Ga₂O₃ was 108% of the measured depth. Formation energies were checked only for 8 interstitial 3d metals in Si, and were 0.43 eV (16%) from measured ones on average, and mostly too low.", "formation_energies": "They are VASP's, all lowered by 0.13 eV, which is our DFT code's difference from it on single points at a charge of −2, each with its own elements. That is because VASP's PAW files here are lighter. At a charge of +1 the shifted energy still lies about 0.14 eV above our DFT code's."}, "values": {"host_band_gap_in_HSE06_eV": 5.38, "stable_charges": [1, 0, -1, -2], "transition_levels": [{"charges": "+1/0", "above_valence_band_eV": 0.81, "below_conduction_band_eV": 4.57}, {"charges": "0/-1", "rests_on": "the carrier's orbital in the distorted cell without it, which avoids self-interaction", "above_valence_band_eV": 1.13, "below_conduction_band_eV": 4.25}, {"charges": "-1/-2", "rests_on": "the carrier's orbital in the distorted cell without it, which avoids self-interaction", "above_valence_band_eV": 1.2, "below_conduction_band_eV": 4.17, "kind": "hole localised at the defect"}], "formation_energy_with_fermi_level_at_valence_band_top_eV": {"+1": 2.53, "0": 3.33, "-1": 4.46, "-2": 5.67}, "formation_energy_with_fermi_level_in_mid_gap_eV": 0.29, "growth_for_these_energies": {"favours_the_defect": "most", "chemical_potentials_from_elements_at_0_K_eV": {"Mg": -4.85, "Hf": -9.21}, "in_equilibrium_with": ["O₂ gas at 1000 K and 1 bar", "solid MgO from the Materials Project", "solid HfO₂ from the Materials Project"]}, "unpaired_electrons": {"+1": 1, "0": 0, "-1": 1, "-2": 0}, "capture_of_a_carrier": {"charge_before": -1, "captures": "electron", "zero_phonon_line_eV": 4.18, "relaxation_energy_eV": 1.23, "mean_phonon_energy_meV": 55, "huang_rhys_factor": 22.4, "classical_barrier_to_nonradiative_capture_eV": 1.78, "emission_peak_if_radiative_eV": 2.95, "emission_width_at_300_K_eV": 0.69}, "further_charges_may_be_stable": true}, "bader_charges": {"method": "Bader's partition of r²SCAN's density in our DFT code, on VASP's structures and spins, in units of e. They are usually much smaller than formal charges.", "by_the_cell's_charge": {"+1": {"guest": 1.77, "atom_that_it_replaces": 2.73, "nearest_neighbours": [{"element": "O", "count": 7, "mean_charge": -1.13, "in_the_perfect_crystal": -1.36}]}, "0": {"guest": 1.77, "atom_that_it_replaces": 2.73, "nearest_neighbours": [{"element": "O", "count": 7, "mean_charge": -1.21, "in_the_perfect_crystal": -1.36}]}, "−2": {"guest": 1.78, "atom_that_it_replaces": 2.73, "nearest_neighbours": [{"element": "O", "count": 7, "mean_charge": -1.38, "in_the_perfect_crystal": -1.36}]}}}, "second_code": {"method": "Our DFT code repeated the stable states in r²SCAN as single points on VASP's structures and spins, with its own PAW files and its own energies of the elements. It then searched each for a lower electronic state, with the spin free and the atoms held. The structures, the band edges, any change in a larger supercell and any hydrogen-like estimate are taken from the first calculation, so those aren't checked. For a localised carrier only the closed shell at its structure was repeated, since its energy is taken from that.", "levels_above_valence_band": {"(+1/0)": {"VASP_eV": 0.81, "dft_eV": 0.89, "difference_as_percent_of_the_gap": 1.5}, "(0/−1)": {"VASP_eV": 1.13, "dft_eV": 1.18, "difference_as_percent_of_the_gap": 0.9}, "(−1/−2)": {"VASP_eV": 1.2, "dft_eV": 1.21, "difference_as_percent_of_the_gap": 0.1}}, "formation_energy_from_the_elements_in_mid_gap": {"VASP_eV": 4.78, "dft_eV": 4.65, "difference_as_percent": -2.8}, "search_by_charge": {"+1": "It found no state more than 0.05 eV lower.", "0": "It found no state more than 0.05 eV lower.", "−2": "It found no state more than 0.05 eV lower."}}, "g0w0": {"method": "Our DFT code ran G₀W₀ from r²SCAN, without spin–orbit coupling, on the host's own cell, with a k-mesh of 3×3×3, and on the defect's closed shells, with the supercell's 72 sites and one k-point. A closed shell's quasiparticle gives the level with the atoms held, and our own code corrects that for the cell's size, taking its charge as a point. VASP's energy of the relaxation that follows is added where an electron leaves, and subtracted where one arrives. A level that takes several electrons at once is the mean of its steps. These levels weren't converged in the cell's size or checked against measurements, and a d or f level can depend strongly on the functional from which G₀W₀ starts.", "host's_gap_eV": 5.74, "levels": {"(+1/0)": {"r²SCAN's_level_as_percent_of_HSE06's_gap": 15, "no_value_in_G₀W₀": "Some of the charge went to a band."}}}}, "HSE06": {"method": {"name": "HSE06 supercell at one k-point, with the atoms relaxed from where r²SCAN left them after a search in PBEsol, and also from where the other hybrid did, and corrected for its size, with r²SCAN's changes of energy in a larger supercell of 144 atoms", "program": "Our DFT code, after the semilocal runs in VASP 6.6.1, with our own scripts for the search, the relaxations and the size correction", "known_error": "As it's run here, against 18 measured levels of s and p elements on a site (13 in Si or Ge), this method was 0.08 eV off on average, or 9% of the gap (36% at worst), and mostly too high, where guessing mid-gap is 32% off. That passed our mark. The tests of the method as it's run here weren't blind: the calculation, and our rules for which values count, were refined after results on those cases had been seen, though nothing was fitted to them. It usually binds a localised hole less deeply than the study in r²SCAN does."}, "values": {"host_band_gap_eV": 5.45, "stable_charges": [1, 0, -2], "further_charges_may_be_stable": true, "transition_levels": [{"charges": "+1/0", "above_valence_band_eV": 1.0, "below_conduction_band_eV": 4.45}, {"charges": "0/-2", "above_valence_band_eV": 1.33}]}}, "DD-RSH-CAM": {"method": {"name": "DD-RSH-CAM supercell at one k-point, with the atoms relaxed from where r²SCAN left them after a search in PBEsol, and also from where the other hybrid did, and corrected for its size, with r²SCAN's changes of energy in a larger supercell of 144 atoms", "program": "Our DFT code, after the semilocal runs in VASP 6.6.1, with our own scripts for the search, the relaxations and the size correction", "known_error": "As it's run here, against 16 measured levels of s and p elements on a site (13 in Si or Ge), this method was 0.10 eV off on average, or 10% of the gap (42% at worst), and mostly too high, where guessing mid-gap is 31% off. That passed our mark. It gave no value for 2 more. The tests of the method as it's run here weren't blind: the calculation, and our rules for which values count, were refined after results on those cases had been seen, though nothing was fitted to them. Localised holes have come out over 1 eV too deep, which for Li in MgO is over 150% of the measured depth."}, "values": {"host_band_gap_eV": 6.53, "stable_charges": [1, 0, -2], "further_charges_may_be_stable": true, "transition_levels": [{"charges": "+1/0", "above_valence_band_eV": 1.81, "below_conduction_band_eV": 4.72}, {"charges": "0/-2", "above_valence_band_eV": 2.05, "below_conduction_band_eV": 4.48}]}}}, "formation_energy_from_the_elements_in_mid_gap": {"about": "The guest comes from its element at 0 K, and any atom that it replaces returns to its own, so no compound limits their chemical potentials. The Fermi level is in the middle of HSE06's gap, and each method has its own lowest charge there. The elements have r²SCAN's structures and magnetic orders in each method, but for weak moments and moves worth under 0.05 eV, and any change that r²SCAN found in a larger supercell is added in each. Unless it's noted otherwise, the r²SCAN and rev-vdW-DF2 values are VASP's, shifted by our DFT code's difference from it on single points in r²SCAN. The HSE06 value comes from the same code and supercells as its levels, with no dispersion forces. The rev-vdW-DF2 value comes from single points in VASP on r²SCAN's structures and spins, at each charge within 0.5 eV of the lowest in r²SCAN. HSE06's and rev-vdW-DF2's formation energies haven't been checked against measurements. HSE06's value rests on elemental Hf, and a hybrid is poorly suited to a metal with partly filled d bands.", "r²SCAN": {"program": "VASP, shifted towards our DFT code", "charge": -2, "energy_eV": 4.65}, "HSE06": {"program": "our DFT code", "charge": -2, "energy_eV": 4.77, "by_charge_with_fermi_level_at_valence_band_top_eV": {"+1": 6.56, "0": 7.56, "−2": 10.22}}, "rev-vdW-DF2": {"program": "VASP, shifted towards our DFT code", "charge": -2, "energy_eV": 4.18}, "agreement": {"on_the_sign": "they agree", "spread_eV": 0.59, "spread_as_percent_of_the_mean_size": 13}}, "explaining_quantities": {"about": "These are for the first supercell, and the charges that came out stable, except those whose energy is only an estimate. Each functional relaxes from the last one's structure, and stops once it's predicted to gain under 8 meV more (16 in r²SCAN, after its first step), so distances may be a few hundredths of an Å off its own minimum, or still the last one's. One k-point can split bonds that should be equal, by as much as 6% for a soft centre in a narrow gap, and so a splitting of that size doesn't show a real distortion. A guest's move off its site may be false too. Orbitals are Kohn–Sham ones at the supercell's one k-point, which misses the band edges, and count from that functional's own valence-band top with no correction for the cell's charge, so they aren't transition levels. The nearest atoms needn't all be bonded.", "host_band_edges_on_r²SCAN's_structure_with_the_mean_potentials_aligned": {"r²SCAN": {"valence_band_top_eV": 0.0, "conduction_band_bottom_eV": 4.29}, "HSE06": {"valence_band_top_eV": -0.7, "conduction_band_bottom_eV": 4.68}}, "host_static_permittivity_in_r²SCAN_principal_values": [15.5, 19.6, 21.4], "r²SCAN": {"moments_and_shares": "within VASP's atomic spheres", "nearest_atoms_of_the_replaced_atom_Å": {"O": [2.04, 2.05, 2.13, 2.14, 2.15, 2.23, 2.25]}, "by_charge": {"+1": {"nearest_atoms_Å": {"O": [2.05, 2.07, 2.08, 2.09, 2.21, 2.22, 2.22]}, "guest_off_its_site_Å": 0.36, "largest_move_of_a_host_atom_Å": 0.97, "the_cell's_moment_μB": 1, "moment_on_the_guest_μB": 0.0, "highest_filled_orbital": {"eV": -0.05, "percent_on_the_guest": 0}, "lowest_empty_orbital": {"eV": 0.94, "percent_on_the_guest": 0}}, "0": {"nearest_atoms_Å": {"O": [2.04, 2.05, 2.07, 2.11, 2.27, 2.28, 2.36]}, "guest_off_its_site_Å": 0.24, "largest_move_of_a_host_atom_Å": 0.83, "the_cell's_moment_μB": 0, "highest_filled_orbital": {"eV": 0.1, "percent_on_the_guest": 0}, "lowest_empty_orbital": {"eV": 3.63, "percent_on_the_guest": 0}}, "-1": {"nearest_atoms_Å": {"O": [2.01, 2.11, 2.14, 2.15, 2.18, 2.24, 2.58]}, "guest_off_its_site_Å": 0.18, "largest_move_of_a_host_atom_Å": 0.18, "percent_of_the_trapped_carrier_on_the_guest": 0}, "-2": {"no_atom_moved_in_this_functional": true, "nearest_atoms_Å": {"O": [2.04, 2.08, 2.18, 2.19, 2.27, 2.28, 2.46]}, "guest_off_its_site_Å": 0.08, "largest_move_of_a_host_atom_Å": 0.13, "the_cell's_moment_μB": 0, "highest_filled_orbital": {"eV": 0.04, "percent_on_the_guest": 0}, "lowest_empty_orbital": {"eV": 4.53, "percent_on_the_guest": 0}}}}, "HSE06": {"moments_and_shares": "Hirshfeld's and Voronoi's, in our DFT code", "nearest_atoms_of_the_replaced_atom_Å": {"O": [2.05, 2.06, 2.14, 2.14, 2.16, 2.24, 2.25]}, "by_charge": {"+2": {"is_settled": false, "nearest_atoms_Å": {"O": [1.99, 2.04, 2.08, 2.22, 2.22, 2.33, 2.68]}, "guest_off_its_site_Å": 0.35, "largest_move_of_a_host_atom_Å": 1.05, "the_cell's_moment_μB": 0, "highest_filled_orbital": {"eV": -0.08, "percent_on_the_guest": 0}, "lowest_empty_orbital": {"eV": 1.7, "percent_on_the_guest": 0}}, "+1": {"nearest_atoms_Å": {"O": [2.03, 2.05, 2.05, 2.07, 2.18, 2.23, 2.44]}, "guest_off_its_site_Å": 0.44, "largest_move_of_a_host_atom_Å": 1.37, "the_cell's_moment_μB": 1, "moment_on_the_guest_μB": 0.01, "highest_filled_orbital": {"eV": -0.04, "percent_on_the_guest": 0}, "lowest_empty_orbital": {"eV": 2.69, "percent_on_the_guest": 1}}, "0": {"nearest_atoms_Å": {"O": [2.04, 2.06, 2.06, 2.12, 2.27, 2.29, 2.37]}, "guest_off_its_site_Å": 0.24, "largest_move_of_a_host_atom_Å": 0.84, "the_cell's_moment_μB": 0, "highest_filled_orbital": {"eV": 0.11, "percent_on_the_guest": 1}, "lowest_empty_orbital": {"eV": 5.21, "percent_on_the_guest": 0}}, "-2": {"nearest_atoms_Å": {"O": [2.04, 2.08, 2.18, 2.19, 2.27, 2.28, 2.47]}, "guest_off_its_site_Å": 0.09, "largest_move_of_a_host_atom_Å": 0.14, "the_cell's_moment_μB": 0, "highest_filled_orbital": {"eV": 0.03, "percent_on_the_guest": 0}, "lowest_empty_orbital": {"eV": 5.71, "percent_on_the_guest": 0}}}}, "DD-RSH-CAM": {"moments_and_shares": "Hirshfeld's and Voronoi's, in our DFT code", "nearest_atoms_of_the_replaced_atom_Å": {"O": [2.05, 2.06, 2.13, 2.14, 2.15, 2.26, 2.26]}, "by_charge": {"+2": {"is_settled": false, "nearest_atoms_Å": {"O": [1.98, 2.04, 2.08, 2.22, 2.23, 2.32, 2.68]}, "guest_off_its_site_Å": 0.38, "largest_move_of_a_host_atom_Å": 1.07, "the_cell's_moment_μB": 0, "highest_filled_orbital": {"eV": -0.09, "percent_on_the_guest": 0}, "lowest_empty_orbital": {"eV": 3.48, "percent_on_the_guest": 0}}, "+1": {"nearest_atoms_Å": {"O": [2.01, 2.04, 2.05, 2.06, 2.18, 2.25, 2.47]}, "guest_off_its_site_Å": 0.47, "largest_move_of_a_host_atom_Å": 1.45, "the_cell's_moment_μB": 1, "moment_on_the_guest_μB": 0.01, "highest_filled_orbital": {"eV": -0.04, "percent_on_the_guest": 0}, "lowest_empty_orbital": {"eV": 4.3, "percent_on_the_guest": 1}}, "0": {"nearest_atoms_Å": {"O": [2.04, 2.04, 2.05, 2.13, 2.27, 2.29, 2.4]}, "guest_off_its_site_Å": 0.26, "largest_move_of_a_host_atom_Å": 0.87, "the_cell's_moment_μB": 0, "highest_filled_orbital": {"eV": 0.1, "percent_on_the_guest": 0}, "lowest_empty_orbital": {"eV": 6.41, "percent_on_the_guest": 0}}, "-2": {"nearest_atoms_Å": {"O": [2.04, 2.08, 2.17, 2.2, 2.26, 2.31, 2.48]}, "guest_off_its_site_Å": 0.09, "largest_move_of_a_host_atom_Å": 0.14, "the_cell's_moment_μB": 0, "highest_filled_orbital": {"eV": 0.01, "percent_on_the_guest": 0}, "lowest_empty_orbital": {"eV": 6.79, "percent_on_the_guest": 0}}}}}, "structure": {"host": {"relaxed_in": "r²SCAN", "relaxed_by": "our DFT code", "cell": {"a": 5.133, "b": 5.204, "c": 5.312, "alpha": 89.89, "beta": 80.57, "gamma": 89.85}, "sites": [["Hf", "2i", 0.2229, 0.4587, 0.2084], ["Zr", "2i", 0.2246, 0.0427, 0.7095], ["O", "2i", 0.0505, 0.7554, 0.9784], ["O", "2i", 0.052, 0.7403, 0.4782], ["O", "2i", 0.4289, 0.167, 0.3435], ["O", "2i", 0.4318, 0.3345, 0.8447]], "starting_structure": "an ordered model of a disordered alloy, made by putting other elements into a structure from the Materials Project or the Crystallography Open Database and relaxing it with the learned potential PET-OMat"}, "defect_in_r²SCAN": {"supercell_vectors_Å": [[-6.006, 5.199, -5.218], [-6.042, -5.209, -5.214], [-3.35, 0.023, 10.493]], "the_16_nearest_atoms_from_the_guest_by_charge_Å": {"+1": [["O", -1.36, -1.19, -0.96], ["O", -0.82, 1.5, -1.16], ["O", -0.36, 1.4, 1.49], ["O", 2.05, 0.2, 0.34], ["O", 1.8, -1.08, 0.71], ["O", -0.74, -1.17, 1.72], ["O", 1.09, -0.7, -1.8], ["Zr", -1.87, 2.52, 0.49], ["Hf", -2.37, 0.37, -2.1], ["Zr", -1.88, -2.66, 0.49], ["O", -3.14, 1.04, -0.27], ["Zr", -0.08, -2.21, -2.49], ["Hf", -1.39, 0.34, 3.09], ["Hf", 2.82, 0.22, -2.2], ["Zr", 0.72, -2.26, 2.77], ["O", 1.68, 1.84, -2.73]], "0": [["O", -0.61, 1.29, 1.47], ["O", 1.8, 0.91, -0.35], ["O", 1.16, -1.71, -0.12], ["O", -1.08, 1.33, -1.24], ["O", 1.1, -1.25, -1.55], ["O", -1.54, -1.32, -1.05], ["O", -0.97, -1.31, 1.71], ["Zr", -2.14, 2.35, 0.43], ["Hf", 2.61, 0.23, -2.12], ["Hf", -2.62, 0.22, -2.19], ["Hf", -1.67, 0.21, 3.06], ["Zr", -2.09, -2.78, 0.42], ["O", -3.41, 0.93, -0.35], ["Zr", -0.46, -2.43, -2.57], ["O", 1.3, 1.55, -2.94], ["O", 2.26, 1.72, 2.35]], "-1": [["O", 1.75, 0.97, -0.21], ["O", 1.17, -1.55, 0.84], ["O", 0.76, -0.84, -1.81], ["O", -0.69, 1.32, 1.55], ["O", -1.17, 1.45, -1.13], ["O", -1.64, -1.25, -0.88], ["O", -1.22, -1.29, 1.87], ["Hf", 2.42, 0.27, -2.05], ["Zr", -2.22, 2.42, 0.54], ["Hf", -2.68, 0.27, -2.04], ["Zr", -0.47, -2.27, -2.47], ["Zr", -2.23, -2.69, 0.54], ["O", 1.26, 1.78, -2.8], ["O", -3.47, 0.94, -0.17], ["Hf", -1.77, 0.27, 3.14], ["Zr", 0.39, -2.31, 2.78]], "-2": [["O", 1.73, 1.04, -0.28], ["O", 1.1, -1.59, 0.76], ["O", -0.71, 1.42, 1.49], ["O", 0.73, -0.73, -1.94], ["O", -1.68, -1.17, -0.97], ["O", -1.19, 1.53, -1.19], ["O", -1.27, -1.15, 1.77], ["Hf", 2.39, 0.37, -2.13], ["Zr", -2.24, 2.5, 0.48], ["Zr", -0.49, -2.18, -2.55], ["Zr", 0.4, -2.18, 2.63], ["Hf", -2.69, 0.36, -2.12], ["Zr", -2.24, -2.6, 0.47], ["Hf", -1.81, 0.37, 3.08], ["O", -3.48, 1.02, -0.23], ["O", 1.24, 1.89, -2.87]]}}}, "notes": {"on all the methods": ["Charges from +2 to −2 were calculated, in a supercell of 72 atoms whose images lie 9.5 Å apart. There, at one mean-value k-point, away from Γ, VASP relaxed 82 defect structures with PBEsol, and then, with r²SCAN, the best at each charge that the defect held. A relaxation stops, often at its first step in the second functional, once it is predicted to gain under 4 meV more in the first or 8 meV in the second (16 after its first step), and that gain is counted. One that runs out of steps may have up to 50 meV left. The size correction (after Kumagai and Oba) uses a static permittivity of 16 to 21 by axis. Of the structures in PBEsol, 28 began from random distortions, at charges of +1, 0 and −2, and 22 of these came to no usable end. Where PBEsol left other forms near the best there, the lowest few were relaxed in r²SCAN too. That stage found no clearly lower state that is counted.", "Only the nearest neighbours are listed, so longer bonds may be left out.", "Every value leaves out spin–orbit coupling, which in r²SCAN hardly changes the host's gap.", "The host was relaxed with its symmetry kept. On a coarser k-mesh that both codes took, VASP's gap with the supercell's PAW files differs from our DFT code's in HSE06 by −0.027 eV (−0.5%), and in DD-RSH-CAM by −0.047 eV (−0.7%). The conduction-band bottom is set by our DFT code's gap, so depths below it from VASP's cells would change by as much against VASP's own.", "DD-RSH-CAM's share of exact exchange comes from the electronic permittivity in r²SCAN, and wasn't made self-consistent. Fitted to the screening in the random-phase approximation on r²SCAN's bands, its inverse range is 1.49 Å⁻¹.", "The search can still miss a lower structure. In 91 settled defects of a random sample, twelve further random starting structures at each charge that they held lowered the least energy at some Fermi level by over 0.1 eV in 11, in r²SCAN's first supercell. The median of those falls was 0.4 eV (17% of the gap), and the largest 1.9 eV. Counting unstable charges too, 27 of 424 states fell by over 0.1 eV. This record's values include no such further random structures.", "To scale any error here, 0.1 eV is 1.9% of this crystal's gap in HSE06. The tests and other runs of ours that the methods' notes cite mostly used earlier builds of the programs."], "on r²SCAN": ["Aligned by the mean electrostatic potential, HSE06's valence-band top lies 0.70 eV below r²SCAN's, and its conduction-band bottom 0.39 eV above r²SCAN's, whose gap is 4.29 eV with the supercell's settings. Unless it is said below, a deep level stays put while those edges move, so its depth changes by that edge's shift.", "With r²SCAN, VASP also relaxed the states that are stable or nearly so in a larger supercell, of 144 atoms whose images lie 12.4 Å apart, and corrected them likewise. That changed their energies by 0.00 eV at +1, +0.07 eV at 0, +0.05 eV at −1, +0.01 eV at −1 with the hole trapped and +0.04 eV at −2. The results include those changes, while the structures and the relaxation that follows a capture are the first cell's. Any other charge takes the change of the nearest one that was repeated without a trapped carrier. Counting from the valence-band top, the first cell alone gave (+1/0) at 0.74 eV; (0/−2) at 1.18 eV.", "At the level (−1/−2) the hole is localised on a single O (one with 1 Mg and 2 Zr neighbours). Its energy is taken from the orbital that it empties, in the distorted cell with that orbital filled, since r²SCAN would spread it out, and moves with the valence-band top from r²SCAN to HSE06.", "At a charge of −2, it has 7 O at 2.04 to 2.46 Å, where Hf had 7 O at 2.04 to 2.25 Å. At a charge of 0, it has 7 O at 2.04 to 2.36 Å, where Hf had 7 O at 2.04 to 2.25 Å, and one O atom has moved 0.8 Å off its site, and two O have formed a bond of 1.50 Å. At a charge of +1, with one unpaired electron and 81% of the atoms' spin on two O, it has 7 O at 2.05 to 2.22 Å, where Hf had 7 O at 2.04 to 2.25 Å, and lies 0.4 Å off the site, and one O atom has moved 1.0 Å off its site, and two O have formed a bond of 1.35 Å. At a charge of −1 the defect has the localised hole. 74% of its orbital is on one O. The O's 2 bonds to Zr, of 2.01 to 2.08 Å, lengthen by between 0.15 and 0.18 Å, and its bond to Mg, of 2.08 Å, lengthens by 0.04 Å.", "At a charge of −1 the defect can capture an electron from the conduction-band bottom, which frees 4.18 eV. The atoms then move, by 2.3 amu^½ Å in mass-weighted distance, and give 1.23 eV to phonons, so the emission peaks at 2.95 eV. Of that relaxation, 0.37 eV is the correction for the cell's size, mostly for the ions' polarisation beyond it. The motion and its forces are only those within the cell. By the forces that set off that motion, the phonons' mean energy is 55 meV, and so the Huang–Rhys factor is 22. That makes the band 0.61 eV wide at half its height in the cold, and 0.69 eV at 300 K. The two states' parabolas cross 1.8 eV up, which is the classical barrier to capture without light. Any error in HSE06's gap passes into these energies. Stiff modes rule the phonons' mean energy, so the Huang–Rhys factor is a lower bound. The electron is taken from its band's edge, though by this method it first traps itself in this crystal, by 0.17 eV, which would lower the zero-phonon line by as much. In our tests of an earlier version of this method in GaN, emission peaks were 0.15 to 0.9 eV too low, or 4 to 26% of its gap.", "By this method a hole also traps itself in the perfect crystal, by 0.35 eV, so no more than the rest of its depth binds it to the defect.", "O₂ is taken as no richer than at 1000 K and 1 bar, and all else is at 0 K. With the Fermi level less than 2.55 eV below the conduction-band bottom its energy is below zero, so it would form until it had pushed the Fermi level back.", "The charge −1 is stable by only 0.04 eV, which is within this method's error, so it may not be stable at all. HSE06 often makes so wide a gap too narrow, by a few tenths of an eV or, in the widest, by over 2 eV, so levels may lie further from one edge or both than is given, and one just inside the true gap may be missed. The edges' error also passes into the formation energies of charged states, and of those with a shallow or localised carrier.", "The chemical potentials rest on energies at 0 K in r²SCAN, by our DFT code, of the elements, the host and any competing phases, each relaxed within its symmetry and searched for lower magnetic states in small cells. Those phases were picked from lists of known and predicted crystals by earlier calculations and learned potentials' estimates, so one may have been missed. Unmeasured cells that seem to be only the host with a little of the guest weren't counted.", "Between the charges +1 and 0 this Mg's Bader charge changes by only 0.01 e, so the carriers that make that difference probably lie mostly on the host's atoms.", "Between the charges 0 and −2 this Mg's Bader charge changes by only 0.01 e, so the carriers that make that difference probably lie mostly on the host's atoms.", "This Mg has no valence electron left to give once the defect's charge is −2, so at 0 the further holes are on the host's atoms."], "on HSE06": ["Our DFT code then relaxed the perfect cell and seven of the defect's structures in HSE06, on the same lattice. The perfect cell's atoms moved by up to 0.02 Å, which gained 0.10 eV, and the defect's structures were given the same moves beforehand. The valence-band top and the gap of 5.45 eV are HSE06's by our DFT code for the crystal's own cell, whose atoms were relaxed likewise, but on a k-mesh and with its symmetry kept. That widened the gap by 0.07 eV.", "At a charge of +2 the last holes include some on the host's atoms, up to 4.8 Å from the guest. Their level of 0.22 eV is hardly deeper, if at all, than that of a hole in the perfect crystal, which we estimate at 0.30 eV. So that charge isn't counted. Whether a charge more positive than +1 is stable isn't known.", "At each structure's end our DFT code searched for a lower electronic state, with the net spin free. The atoms were held in that search, so it can miss a state that is lower only once they have moved. At a charge of +2 the state that counts is that search's, with opposed moments and no net spin, and lies 0.30 eV below the state with no net spin from which the search began, which is part of its gain on relaxing.", "At a charge of +2 the defect was also relaxed from the structure and spin that it has in DD-RSH-CAM, which gave no clearly lower state that it holds tightly.", "With r²SCAN, VASP also relaxed the states that are stable or nearly so in a larger supercell, of 144 atoms whose images lie 12.4 Å apart, and corrected them likewise. That changed their energies by 0.00 eV at +1, +0.07 eV at 0, +0.01 eV at −1 and +0.04 eV at −2. HSE06 wasn't run in that cell, and its energies at those charges are given the same changes. Any other charge takes the change of the nearest one that was repeated without a trapped carrier. Where its own hole is spread and not trapped, that state takes the change of the one without it.", "It takes more than one electron at once (negative U), and there the charge −1 lies 0.32 eV higher.", "Counting from the valence-band top, the study from r²SCAN's energies, in HSE06's gap of 5.38 eV on r²SCAN's structure, has (+1/0) at 0.81 eV; (0/−1) at 1.13 eV; (−1/−2) at 1.20 eV. That study's energy at a charge of −1 isn't plain r²SCAN's, whose self-interaction tends to spread a carrier. The trapped hole's energy is taken from its orbital, as calculated in the same structure without that carrier.", "At a charge of −2, it has 7 O at 2.04 to 2.47 Å, where Hf had 7 O at 2.05 to 2.25 Å. At a charge of 0, it has 7 O at 2.04 to 2.37 Å, where Hf had 7 O at 2.05 to 2.25 Å, and one O atom has moved 0.8 Å off its site, and two O have formed a bond of 1.47 Å. At a charge of +1, with one unpaired electron and 88% of the atoms' spin on two O, it has 7 O at 2.03 to 2.44 Å, where Hf had 7 O at 2.05 to 2.25 Å, and lies 0.4 Å off the site, and one O atom has moved 1.4 Å off its site, and two O have formed a bond of 1.30 Å. At a charge of +2, it has 6 O at 1.99 to 2.33 Å, where Hf had 7 O at 2.05 to 2.25 Å (of which 1 O is now 2.68 Å away), and lies 0.4 Å off the site, and 2 O atoms have moved 0.9 to 1.1 Å off their sites, and two O have formed a bond of 1.31 Å.", "The defect's own relaxation in HSE06 gained 0.97 eV at +2, 0.18 eV at +1, 0.04 eV at 0, 0.02 eV at −1 and 0.01 eV at −2. With self-interaction taken out, the study in r²SCAN traps a hole 1.20 eV from the valence-band top, at a charge of −1. Methods can differ by half an eV or more on such a carrier, even on one structure.", "The following capture's numbers are only for information, and aren't settled, since one of its two states isn't counted as stable. At a charge of 0 the defect can capture an electron from the conduction-band bottom, which frees 3.79 eV. Of that relaxation, 0.29 eV is the correction for the cell's size, mostly for the ions' polarisation beyond it. The motion and its forces are only those within the cell. By the forces that set off that motion, the phonons' mean energy is 43 meV, and so the Huang–Rhys factor is 87. That makes the band 0.94 eV wide at half its height in the cold, and 1.14 eV at 300 K. The two states' parabolas cross 0.00 eV up, which is the classical barrier to capture without light. Any error in HSE06's gap passes into these energies. This capture is at the level (0/−1), 1.66 eV above the valence-band top and 3.79 eV below the conduction-band bottom. That isn't among the levels above, since the state at a charge of −1 misses being stable by 0.32 eV where it comes nearest. In that state, with one unpaired electron and 81% of the atoms' spin on one O, it has 6 O at 2.01 to 2.24 Å, where Hf had 7 O at 2.05 to 2.25 Å (of which 1 O is now 2.58 Å away).", "That near the valence-band top, and at so high a charge, (+2/+1) may not lie in the gap at all, given the error of the correction for the cell's size.", "HSE06 often makes so wide a gap too narrow, by a few tenths of an eV or, in the widest, by over 2 eV, so levels may lie further from one edge or both than is given, and one just inside the true gap may be missed.", "The search can miss holes that are trapped on separate anions, and the hybrid was given a further start for them only where its notes say so, on one choice of atoms. So a state with several holes may lie lower than any here, by some tenths of an eV or more, which would move or add levels on the valence band's side.", "This Mg has no valence electron left to give once the defect's charge is −2, so at 0 and +2 the further holes are on the host's atoms."], "on DD-RSH-CAM": ["Our DFT code then relaxed the perfect cell and seven of the defect's structures in DD-RSH-CAM, on the same lattice. The perfect cell's atoms moved by up to 0.06 Å, which gained 0.20 eV, and the defect's structures were given the same moves beforehand. The valence-band top and the gap of 6.53 eV are DD-RSH-CAM's by our DFT code for the crystal's own cell, whose atoms were relaxed likewise, but on a k-mesh and with its symmetry kept. That widened the gap by 0.14 eV. DD-RSH-CAM's share of exact exchange falls from 100% at short range to 21% at long range, which is the inverse of the crystal's electronic permittivity, and is half way between at 0.3 Å. Where a band edge is made of d levels whose shell isn't full, DD-RSH-CAM's gap can be far too wide: by 1 to 3 eV in the monoxides from MnO to NiO (Liu et al., 2020, J. Phys.: Condens. Matter 32, 015502). In our tests it is 0.7 eV too wide in TiO₂, whose shell is empty, and in LiCoO₂, whose cobalt has no moment, it is 6.5 eV where HSE06 gives 4.2.", "At a charge of +2 the last holes include some on the host's atoms, up to 4.9 Å from the guest. Their level of 1.03 eV is hardly deeper, if at all, than that of a hole in the perfect crystal, which we estimate at 1.18 eV. So that charge isn't counted. Whether a charge more positive than +1 is stable isn't known.", "At each structure's end our DFT code searched for a lower electronic state, with the net spin free. The atoms were held in that search, so it can miss a state that is lower only once they have moved. For the states that count it found none more than 0.03 eV lower.", "At a charge of +2 the defect was also relaxed from the structure and spin that it has in HSE06, which gave the state that counts, whose gain on relaxing is from there.", "With r²SCAN, VASP also relaxed the states that are stable or nearly so in a larger supercell, of 144 atoms whose images lie 12.4 Å apart, and corrected them likewise. That changed their energies by 0.00 eV at +1, +0.07 eV at 0, +0.01 eV at −1 and +0.04 eV at −2. DD-RSH-CAM wasn't run in that cell, and its energies at those charges are given the same changes. Any other charge takes the change of the nearest one that was repeated without a trapped carrier. Where its own hole is spread and not trapped, that state takes the change of the one without it.", "As the Fermi level rises through the gap, the defect's charge seems to go from +2 to +1, then 0, then −2. (+2/+1) isn't settled, and came out 1.03 eV above the valence-band top and 5.50 eV below the conduction-band bottom. (+1/0) lies 1.81 eV above the valence-band top and 4.72 eV below the conduction-band bottom. (0/−2) lies 2.05 eV above the valence-band top and 4.48 eV below the conduction-band bottom. It takes more than one electron at once (negative U), and there the charge −1 lies 0.11 eV higher.", "Counting from the valence-band top, the study from r²SCAN's energies, in HSE06's gap of 5.4 eV, has (+1/0) at 0.81 eV; (0/−1) at 1.13 eV; (−1/−2) at 1.20 eV. That puts (+1/0) 4.57 eV, (0/−1) 4.25 eV and (−1/−2) 4.18 eV below HSE06's conduction-band bottom. That study's energy at a charge of −1 isn't plain r²SCAN's, whose self-interaction tends to spread a carrier. The trapped hole's energy is taken from its orbital, as calculated in the same structure without that carrier.", "At a charge of −2, it has 7 O at 2.04 to 2.48 Å, where Hf had 7 O at 2.05 to 2.26 Å. At a charge of 0, it has 7 O at 2.04 to 2.40 Å, where Hf had 7 O at 2.05 to 2.26 Å, and lies 0.3 Å off the site, and one O atom has moved 0.9 Å off its site, and two O have formed a bond of 1.45 Å. At a charge of +1, with one unpaired electron and 91% of the atoms' spin on two O, it has 6 O at 2.01 to 2.25 Å, where Hf had 7 O at 2.05 to 2.26 Å (of which 1 O is now 2.47 Å away), and lies 0.5 Å off the site, and one O atom has moved 1.4 Å off its site, and two O have formed a bond of 1.29 Å. At a charge of +2, it has 6 O at 1.98 to 2.32 Å, where Hf had 7 O at 2.05 to 2.26 Å (of which 1 O is now 2.68 Å away), and lies 0.4 Å off the site, and 2 O atoms have moved 0.8 to 1.1 Å off their sites, and two O have formed a bond of 1.29 Å.", "The defect's own relaxation in DD-RSH-CAM gained 0.05 eV at +2, 0.37 eV at +1, 0.06 eV at 0, 0.04 eV at −1 and 0.01 eV at −2. With self-interaction taken out, the study in r²SCAN traps a hole 1.20 eV from the valence-band top, at a charge of −1. Methods can differ by half an eV or more on such a carrier, even on one structure.", "The following capture's numbers are only for information, and aren't settled, since one of its two states isn't counted as stable. At a charge of 0 the defect can capture an electron from the conduction-band bottom, which frees 4.37 eV. Of that relaxation, 0.29 eV is the correction for the cell's size, mostly for the ions' polarisation beyond it. The motion and its forces are only those within the cell. By the forces that set off that motion, the phonons' mean energy is 34 meV, and so the Huang–Rhys factor is 121. That makes the band 0.88 eV wide at half its height in the cold, and 1.16 eV at 300 K. The two states' parabolas cross 0.00 eV up, which is the classical barrier to capture without light. Any error in DD-RSH-CAM's gap passes into these energies. This capture is at the level (0/−1), 2.16 eV above the valence-band top and 4.37 eV below the conduction-band bottom. That isn't among the levels above, since the state at a charge of −1 misses being stable by 0.11 eV where it comes nearest. In that state, with one unpaired electron and 87% of the atoms' spin on one O, it has 6 O at 2.01 to 2.23 Å, where Hf had 7 O at 2.05 to 2.26 Å (of which 1 O is now 2.61 Å away).", "The search can miss holes that are trapped on separate anions, and the hybrid was given a further start for them only where its notes say so, on one choice of atoms. So a state with several holes may lie lower than any here, by some tenths of an eV or more, which would move or add levels on the valence band's side.", "This Mg has no valence electron left to give once the defect's charge is −2, so at 0 and +2 the further holes are on the host's atoms."]}, "run_times": ["HSE06 single point, with a search for lower states, in our DFT code (72 atoms): 23 s on one H200.", "HSE06 relaxation, with a search for lower states, in our DFT code (72 atoms): 20 s on one H200.", "HSE06 band edges of the host in our DFT code (12 atoms): 26 s on 16 vCPUs (AMD EPYC).", "HSE06 relaxation of the host's own cell in our DFT code (12 atoms): 180 s on 8 vCPUs (Intel Xeon).", "HSE06 band edges of the host in our DFT code (12 atoms): 40 s on 8 vCPUs (AMD EPYC).", "HSE06 relaxation, with a search for lower states, in our DFT code, 7 runs (72 atoms): 518 to 6,384 s each on 8 vCPUs (AMD EPYC, Intel Xeon).", "DD-RSH-CAM single point, with a search for lower states, in our DFT code (72 atoms): 27 s on one H200.", "DD-RSH-CAM relaxation, with a search for lower states, in our DFT code (72 atoms): 22 s on one H200.", "DD-RSH-CAM band edges of the host in our DFT code (12 atoms): 32 s on 16 vCPUs (AMD EPYC).", "DD-RSH-CAM relaxation of the host's own cell in our DFT code (12 atoms): 278 s on 8 vCPUs (Intel Xeon).", "DD-RSH-CAM band edges of the host in our DFT code (12 atoms): 132 s on 8 vCPUs (AMD EPYC).", "DD-RSH-CAM relaxation, with a search for lower states, in our DFT code, 8 runs (72 atoms): 824 to 8,648 s each on 8 vCPUs (AMD EPYC, Intel Xeon).", "HSE06 single point, with a search for lower states, in our DFT code (72 atoms): 517 s on 8 vCPUs (AMD EPYC).", "DD-RSH-CAM single point, with a search for lower states, in our DFT code (72 atoms): 749 s on 8 vCPUs (AMD EPYC).", "HSE06 single point of a reference in our DFT code, 2 runs (2 atoms): 24 to 61 s each on 8 vCPUs (AMD EPYC).", "r²SCAN single point, with a search for lower states, in our DFT code, 5 runs (72 atoms): 45 to 584 s each on 8 vCPUs (AMD EPYC, Intel Xeon).", "r²SCAN single point of a reference in our DFT code, 2 runs (2 atoms): 4 to 7 s each on 8 vCPUs (AMD EPYC).", "G₀W₀ of the host in our DFT code (12 atoms): 14 s on 16 vCPUs (AMD EPYC).", "G₀W₀ of a doped supercell in our DFT code (72 atoms): 183 s on 16 vCPUs (Intel Xeon)."]}